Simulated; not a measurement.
{"formula": "Sr2LaFe2O7", "space_group": "I4/mmm", "property": "plasma frequency and Fermi velocity", "method": {"name": "r²SCAN+U (U = 2.5 eV on Fe)", "program": "The DFT code and BoltzTraP2 26.3.1", "known_error": "In our tests on 28 metals, its plasma frequencies missed the measured ones by 13% in the median and were mostly too high, most of all in the magnets Fe and FeSn, at 1.7 and 2.6 times the measured."}, "notes": ["BoltzTraP2 interpolated the bands from 335 irreducible k-points. The sums over the Fermi surface are at 300 K, without spin–orbit coupling. The plasma frequency is Drude's, unscreened. All electrons are taken to have one mean free path λ, which isn't calculated. Correlations that make electrons heavier are left out.", "These figures depend on the U, and this method can leave a real Mott insulator metallic.", "These are the figures of the magnetic order that is given, and can change much with that order.", "The remaining notes are on the crystal's structure and ground state.", "r²SCAN+U can choose the wrong magnetic order, or give one to a crystal that really has none."], "caution": "The crystal's structure or ground state is in some doubt; see the notes after the results.", "values": {"plasma_frequency_eV": 2.19, "rms_fermi_velocity_1e5_m_per_s": 5.58, "resistivity_times_mean_free_path_1e-16_ohm_m2": 57.9, "lowest_plasma_frequency_eV": 0.35, "highest_plasma_frequency_eV": 2.67, "resistivity_times_mean_free_path_along_best_axis_1e-16_ohm_m2": 39.0, "resistivity_times_mean_free_path_along_worst_axis_1e-16_ohm_m2": null, "spin_polarisation_of_current_percent": 100}, "structure": {"cell": {"a": 3.88, "c": 20.297}, "sites": [["Sr", "4e", 0, 0, 0.1838], ["La", "2a", 0, 0, 0], ["Fe", "4e", 0, 0, 0.401], ["O", "2b", 0, 0, 0.5], ["O", "4e", 0, 0, 0.3053], ["O", "8g", 0, 0.5, 0.0915]], "relaxed_in": "r²SCAN+U (U = 2.5 eV on Fe)", "starting_structure": "a calculated one, made by putting other elements into a structure from the Materials Project or the Crystallography Open Database and relaxing it with the learned potential PET-OMat"}, "ground_state": {"method": "r²SCAN+U", "program": "dft", "energy_above_hull_meV_per_atom": 7, "magnetic_order": "ferromagnetic", "kind_of_order_is_decided_in_this_method": false}, "notes_on_the_results": {"notes": ["The plasma frequency is 2.67 eV in the ab plane and 0.35 along c, with a root mean square of 2.19.", "The resistivity times λ is 39.0 × 10⁻¹⁶ Ω m² in the ab plane and 1900 along c, with a harmonic mean of 57.9. A product of over 999 isn't given as a value, since it is only rough, and the k-mesh's noise can make it far too low.", "The mean plasma frequency is 2.19 eV for the majority spin and 0.00 eV for the minority spin, which add in squares. In these sums the two spins have 0.07 and 0.00 states per eV and atom. With one relaxation time, the current's spin polarisation is 100%, in favour of the majority spin.", "The remaining notes are on the crystal's structure and ground state.", "The magnetic order is undecided, since the lowest states are too close to rank with confidence.", "The Fe ions lie on a symmetry axis and, by a rough count from the net moment, may have their d level partly filled, and no run started from a Jahn–Teller distortion that alternates from ion to ion. So r²SCAN+U could have missed a gap that needs such a distortion, or an order of the orbitals or charges.", "The crystal comes out as a metal with its U, which suits insulators: a U favours moments, and an order of charges or orbitals that would open a gap can be missed."]}, "run_times": {"this_property": ["r²SCAN+U single point with band energies, 5 runs (12 atoms, 784 k-points, spin-polarised): from 19 s (bands at 65 k-points) to 39 s (bands at 335 k-points) on 16 vCPUs, summing to 2.5 min.", "BoltzTraP2, band interpolation and Boltzmann transport, 3 runs (12 atoms, 3 bands): from 3 s (65 irreducible k-points) to 4 s (335 irreducible k-points) on 4 vCPUs (AMD EPYC), summing to 11 s.", "Together these used 40 vCPU-minutes."]}}